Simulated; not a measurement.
{"formula": "CaNi2P2", "space_group": "I4/mmm", "property": "band gap", "method": {"name": "HSE06, without phonons or spin–orbit coupling", "program": "dft", "known_error": "In our tests HSE06 closed several narrow gaps, of up to 0.3 eV, and an optical one of 0.75 eV. A zero can also be false where the real crystal has a lower symmetry."}, "structure": {"cell": {"a": 3.891, "c": 9.311}, "sites": [["Ca", "2a", 0, 0, 0], ["Ni", "4d", 0, 0.5, 0.25], ["P", "4e", 0, 0, 0.3751]], "relaxed_in": "r²SCAN", "starting_structure": "a calculated one from the Materials Project"}, "values": {"band_gap_eV": 0.0}, "ground_state": {"method": "r²SCAN", "program": "dft", "energy_above_hull_meV_per_atom": 0, "band_gap_eV": 0.0, "magnetic_order": "none"}, "run_times": {"this_property": ["HSE06 single point with band energies (5 atoms, 243 k-points, bands at 6 k-points): 42 s on 16 vCPUs (AMD EPYC)."]}}